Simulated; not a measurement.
{"formula": "GdNiSb", "space_group": "F-43m", "property": "Mössbauer parameters", "of": {"nucleus": "155Gd"}, "method": {"name": "r²SCAN", "program": "dft", "known_error": "In our tests its isomer shifts missed 17 measured ones by 0.02 mm/s on average, of a range of 0.7."}, "notes": ["The parameters are for atoms at rest. Velocities are for the γ ray of 86.5 keV. The coupling is eQVzz, for the ground level's tabulated quadrupole moment Q of +1270 mb (Stone, IAEA, INDC(NDS)-0833, 2021).", "The isomer shift is against a source in SmPd₃, from the density at the nucleus by a straight line that is fitted to the measured shifts of 17 sites. Thirteen of those sites are in closely related silicides, and none is in an oxide. In our tests on three metals, Vzz was 0.4 to 1.6 times the measured one.", "Spin–orbit coupling is left out, which can move the gradients at and beside Gd and Sb. In our tests it moved some heavy elements' by next to nothing, and Bi's in Bi₂Se₃ by over half.", "The gradients are those of the magnetic state, whose order, uneven filling of the orbitals or slight distortion can give a site a gradient or an asymmetry that the structure's symmetry forbids.", "The remaining notes are on the crystal's structure and ground state.", "r²SCAN can choose the wrong magnetic order, or give one to a crystal that really has none."], "caution": "The crystal's structure or ground state is in some doubt; see the notes after the results.", "structure": {"cell": {"a": 6.374}, "sites": [["Gd", "4a", 0, 0, 0], ["Ni", "4c", 0.25, 0.25, 0.25], ["Sb", "4b", 0.5, 0.5, 0.5]], "relaxed_in": "r²SCAN", "starting_structure": "a calculated one from the Materials Project"}, "values": {"sites": {"Gd": {"isomer_shift_mm_per_s": 0.42, "quadrupole_coupling_mm_per_s": -0.01, "Vzz_1e21_V_per_m2": -0.021, "asymmetry": 0, "Vzz_axis": "along ⟨111⟩ (towards a neighbouring Ni)"}}}, "ground_state": {"method": "r²SCAN", "program": "dft", "energy_above_hull_meV_per_atom": 0, "magnetic_order": "antiferromagnetic"}, "notes_on_the_results": {"notes": ["No hyperfine field is given, since in our tests at Eu and Gd its contact part was 3 to 8 times the whole measured field.", "The structure's symmetry would allow no gradient at Gd, but the magnetic order, or a distortion too slight to be shown, breaks that symmetry.", "The remaining notes are on the crystal's structure and ground state.", "Learned potentials relaxed some other structures of this formula and put them higher, and DFT didn't calculate them, so one may still be lower.", "Without spin–orbit coupling, a narrow gap in r²SCAN of a compound of Sb, Te, Hg or Tl can be too wide as well as too narrow."]}, "run_times": {"this_property": ["r²SCAN single point with electric field gradients (6 atoms, 256 k-points, spin-polarised): 51 s on 4 vCPUs (AMD EPYC)."]}}